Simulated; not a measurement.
{"formula": "AcPtI", "space_group": "P-3m1", "property": "effective masses", "method": {"name": "r²SCAN+rVV10 without spin–orbit coupling or phonons, as the bare bands' conductivity masses, averaged over each edge's carriers at 300 K", "program": "The DFT code and BoltzTraP2 26.3.1", "known_error": "In our tests against HSE06 with spin–orbit coupling, r²SCAN's mean masses were 8% off for the electrons of 12 semiconductors and 13% off for the holes of nine, which were mostly too light."}, "notes": ["A carrier's mass is the harmonic mean over directions.", "The distance to the next band is the least at one k-point, among the states within 0.1 eV of the edge.", "Spin–orbit coupling on its heavy atoms can change the masses markedly.", "Coordinates of k are in the reciprocal axes of the conventional cell."], "caution": "The crystal's structure or ground state is in some doubt; see the notes after the results.", "values": {"electron_mass_mₑ": 0.94, "electron_masses_by_direction_mₑ": {"in the ab plane": 0.73, "along c": 2.3}, "electron_density_of_states_mass_mₑ": 1.4, "effective_density_of_conduction_states_at_300_K_per_cm3": 4.1e+19, "conduction_bottom_at": "K", "distance_to_the_next_conduction_band_eV": 0.28, "hole_mass_mₑ": 1.4, "hole_masses_by_direction_mₑ": {"in the ab plane": 1.0, "along c": 6.7}, "hole_density_of_states_mass_mₑ": 6.7, "effective_density_of_valence_states_at_300_K_per_cm3": 4.4e+20, "valence_top_at": "near k = (0, 0.3, 0.39)", "distance_to_the_next_valence_band_eV": 0.78}, "structure": {"cell": {"a": 4.527, "c": 11.768}, "sites": [["Pt", "2d", "1/3", "2/3", 0.0304], ["Ac", "2c", 0, 0, 0.1689], ["I", "2d", "1/3", "2/3", 0.6417]], "relaxed_in": "r²SCAN+rVV10", "starting_structure": "a calculated one from the Alexandria database"}, "ground_state": {"method": "r²SCAN+rVV10", "program": "dft", "energy_above_hull_meV_per_atom": 11, "magnetic_order": "none"}, "notes_on_the_results": {"notes": ["The remaining notes are on the crystal's structure and ground state.", "The crystal's relaxation began in space group C2/m with 6 atoms in the primitive cell, and ended within 0.03 Å of the higher symmetry of space group P-3m1.", "In our tests on compounds of Rh, Ir, Pd, Pt or Au with oxygen or a halogen, so narrow a gap in r²SCAN+rVV10 was typically 45 to 65% narrower than HSE06's, which may itself be too wide."]}, "run_times": {"this_property": ["r²SCAN+rVV10 single point with band energies, 2 runs (6 atoms, 42 k-points): 18 s (bands at 1 k-point) and 26 s (bands at 70 k-points) on 4 vCPUs (AMD EPYC).", "r²SCAN+rVV10 single point with band energies, 4 runs (6 atoms, 42 k-points): from 20 s (bands at 259 k-points) to 25 s (bands at 320 k-points) on 16 vCPUs, summing to 88 s.", "BoltzTraP2, band interpolation and Boltzmann transport (6 atoms, 4 bands, 586 irreducible k-points): 6 s on 4 vCPUs (Intel Xeon).", "Together these used 27 vCPU-minutes."]}}